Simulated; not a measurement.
{"formula": "K3Sc3SnSe8", "space_group": "R-3m", "property": "Mössbauer parameters", "of": {"nucleus": "119Sn"}, "method": {"name": "r²SCAN+rVV10", "program": "dft", "known_error": "In our tests its isomer shifts missed 27 measured ones by 0.12 mm/s on average, and its splittings were typically a quarter off, and too large for tin(II)."}, "notes": ["The parameters are for atoms at rest. Velocities are for the γ ray of 23.87 keV. The splitting has the sign of eQVzz, for the excited level's tabulated quadrupole moment Q of −132 mb (Stone, IAEA, INDC(NDS)-0833, 2021).", "The isomer shift is against CaSnO₃ or SnO₂, from the density at the nucleus by a straight line that is fitted to the measured shifts of 27 sites. How well it ranks similar crystals hasn't been tested.", "Spin–orbit coupling is left out, which can move the gradients at and beside Sn. In our tests it moved some heavy elements' by next to nothing, and Bi's in Bi₂Se₃ by over half.", "The remaining notes are on the crystal's structure and ground state.", "The ground state's two gaps alone don't show whether spin–orbit coupling has inverted the bands.", "With spin–orbit coupling a gap in r²SCAN+rVV10 is usually too narrow, unless the bands are inverted, so it needn't be nearer the real one than the gap without."], "caution": "The crystal's structure or ground state is in some doubt; see the notes after the results.", "values": {"sites": {"Sn": {"isomer_shift_mm_per_s": 1.36, "quadrupole_splitting_mm_per_s": 0.15, "Vzz_1e21_V_per_m2": -1.78, "asymmetry": 0, "Vzz_axis": "along c"}}}, "structure": {"cell": {"a": 7.857, "c": 22.98}, "sites": [["K", "9d", 0.5, 0, 0.5], ["Sc", "9e", 0.5, 0, 0], ["Sn", "3a", 0, 0, 0], ["Se", "6c", 0, 0, 0.2681], ["Se", "18h", 0.1662, 0.8338, 0.6008]], "relaxed_in": "r²SCAN+rVV10", "starting_structure": "a calculated one from the Alexandria database"}, "ground_state": {"method": "r²SCAN+rVV10", "program": "dft", "energy_above_hull_meV_per_atom": 10, "magnetic_order": "none"}, "notes_on_the_results": {"notes": ["By Löwdin's projections, Sn's valence shell holds 1.25 s and 2.05 p electrons, of which the p orbital along the axis of Vzz holds 0.70 electrons, and the two across it 0.68 each on average. These counts move charge from anions to cations, so they compare only between sites with like neighbours, and to about 0.03 electron. In our tests an imbalance of under 0.2 electron followed the gradient poorly. In a few test crystals an s electron was worth about +3.6 mm/s of shift, and a p electron −0.4.", "The remaining notes are on the crystal's structure and ground state.", "In r²SCAN+rVV10, a gap as narrow as this crystal's is often half the real one, or less."]}, "run_times": {"this_property": ["r²SCAN+rVV10 single point with electric field gradients (15 atoms, 100 k-points): 47 s on 4 vCPUs (Intel Xeon).", "r²SCAN+rVV10 single point (15 atoms, 100 k-points): 55 s on 4 vCPUs (Intel Xeon).", "Together these used 6.8 vCPU-minutes."]}}